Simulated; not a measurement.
{"formula": "Ga2Al2As2O9", "space_group": "Pbam", "property": "electric field gradients and quadrupole couplings", "method": {"name": "r²SCAN", "program": "dft", "known_error": "In our tests on 74 crystals, 83 quadrupole couplings of various elements lay typically 10% from the measured ones, and within 25% four times in five, though small ones can be far off."}, "notes": ["The gradients are for atoms at rest. Vzz is the tensor's principal value of largest size. A coupling is the size of eQVzz/h, for the isotope's tabulated quadrupole moment Q (Stone, IAEA, INDC(NDS)-0833, 2021). A site's number counts its element's sites in the structure's order.", "The remaining notes are on the crystal's structure and ground state.", "The gap in r²SCAN is typically 20 to 30% too narrow, by our tests."], "caution": "Some of these results are doubtful; see the notes after them.", "values": {"sites": {"Ga": {"Vzz_1e21_V_per_m2": -8.31, "asymmetry": 0.18, "isotope": "69Ga", "quadrupole_coupling_size_MHz": 34.3, "highest_NQR_line_MHz": 17.3}, "Al": {"Vzz_1e21_V_per_m2": 1.26, "asymmetry": 0.46, "isotope": "27Al", "quadrupole_coupling_size_MHz": 4.48, "highest_NQR_line_MHz": 1.29}, "As": {"Vzz_1e21_V_per_m2": -26.3, "asymmetry": 0.01, "Vzz_axis": "at 58° to its shortest bond (to O)", "isotope": "75As", "quadrupole_coupling_size_MHz": 198, "highest_NQR_line_MHz": 98.8}, "O1": {"Vzz_1e21_V_per_m2": 12.8, "asymmetry": 0.09, "isotope": "17O", "quadrupole_coupling_size_MHz": 7.9, "highest_NQR_line_MHz": 2.37}, "O2": {"Vzz_1e21_V_per_m2": -5.56, "asymmetry": 0.97, "isotope": "17O", "quadrupole_coupling_size_MHz": 3.44, "highest_NQR_line_MHz": 0.913}, "O3": {"Vzz_1e21_V_per_m2": 8.73, "asymmetry": 0.6, "isotope": "17O", "quadrupole_coupling_size_MHz": 5.4, "highest_NQR_line_MHz": 1.53}, "O4": {"Vzz_1e21_V_per_m2": 9.84, "asymmetry": 0.98, "isotope": "17O", "quadrupole_coupling_size_MHz": 6.09, "highest_NQR_line_MHz": 1.62}}}, "structure": {"cell": {"a": 7.787, "b": 7.935, "c": 5.645}, "sites": [["Ga", "4g", 0.1559, 0.3376, 0], ["Al", "4e", 0, 0, 0.245], ["As", "4h", 0.1892, 0.6851, 0.5], ["O", "2c", 0, 0.5, 0], ["O", "4g", 0.1177, 0.8988, 0], ["O", "4h", 0.1354, 0.9082, 0.5], ["O", "8i", 0.1501, 0.1942, 0.2664]], "relaxed_in": "r²SCAN", "starting_structure": "a guess, made by putting other elements into another crystal's structure, and relaxing or resizing it with learned potentials"}, "ground_state": {"method": "r²SCAN", "program": "dft", "energy_above_hull_meV_per_atom": 0, "magnetic_order": "none"}, "notes_on_the_results": {"notes": ["Among the atoms of As, Vzz lies along 2 different directions.", "By Löwdin's projections, As's p orbital along the axis of Vzz holds 0.94 electrons, and the two across it 0.55 each on average. These counts move charge from anions to cations, so they compare only between sites with like neighbours, and to about 0.03 electron. In our tests such counts followed large changes of a gradient, but not always those of about 10%.", "Where the asymmetry is near 1, Vzz's sign and axis say little."]}, "run_times": {"this_property": ["r²SCAN single point with electric field gradients (30 atoms, 120 k-points): 10 s on 16 vCPUs (AMD EPYC).", "r²SCAN single point (30 atoms, 120 k-points): 16 s on 16 vCPUs (AMD EPYC).", "Together these used 6.9 vCPU-minutes."]}}